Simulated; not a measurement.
{"formula": "Ti2PdAu", "space_group": "P4/mmm", "property": "electric field gradients and quadrupole couplings", "method": {"name": "r²SCAN", "program": "our DFT code", "known_error": "These runs use our DFT code's usual PAW data, as the ground state did."}, "notes": ["The gradients are for atoms at rest. Vzz is the tensor's principal value of largest size. A coupling is the size of eQVzz/h, for the isotope's tabulated quadrupole moment Q (Stone, IAEA, INDC(NDS)-0833, 2021).", "Spin–orbit coupling is left out, which can move the gradients at and beside Au. In our tests it moved some heavy elements' by next to nothing, and Bi's in Bi₂Se₃ by over half.", "The gradients are those of the magnetic state, whose order, uneven filling of the orbitals or slight distortion can give a site a gradient or an asymmetry that the structure's symmetry forbids. Where it makes a site's atoms differ, the largest is given. An NQR line leaves out the hyperfine field of that order, which would split it.", "The remaining notes are on the crystal's structure and ground state.", "r²SCAN can give a metal moments that are too large, or that the real one lacks, and can choose the wrong order."], "caution": "Some of these results are doubtful; see the notes after them.", "structure": {"cell": {"a": 2.867, "c": 7.861}, "sites": [["Ti", "2g", 0, 0, 0.2422], ["Pd", "1c", 0.5, 0.5, 0], ["Au", "1d", 0.5, 0.5, 0.5]], "relaxed_in": "r²SCAN", "starting_structure": "a calculated one from the Alexandria database"}, "values": {"sites": {"Ti": {"Vzz_1e21_V_per_m2": 1.46, "asymmetry": 0.0, "isotope": "49Ti", "quadrupole_coupling_size_MHz": 8.71, "highest_NQR_line_MHz": 1.87}, "Pd": {"Vzz_1e21_V_per_m2": -2.33, "asymmetry": 0.0, "isotope": "105Pd", "quadrupole_coupling_size_MHz": 37.2, "highest_NQR_line_MHz": 11.2}, "Au": {"Vzz_1e21_V_per_m2": -17.0, "asymmetry": 0.0, "Vzz_axis": "along c", "isotope": "197Au", "quadrupole_coupling_size_MHz": 225, "highest_NQR_line_MHz": 113}}}, "ground_state": {"method": "r²SCAN", "program": "our DFT code", "energy_above_hull_meV_per_atom": 60, "magnetic_order": "antiferromagnetic"}, "notes_on_the_results": {"notes": ["By Löwdin's projections in our DFT code, Au's d orbitals hold 9.58 electrons, and dxy + dx²−y² − (dxz + dyz)/2 − dz² is +0.04, with z along the axis of Vzz. These counts move charge from anions to cations, so they compare only between sites with like neighbours, and to about 0.03 electron. A positive imbalance makes Vzz more positive, but uneven p orbitals, which aren't counted, often outweigh it.", "The gradient at Pd is what is left of large parts that cancel. In our repeats of gradients over 0.3 × 10²¹ V/m² that passed our other checks, our DFT code's and VASP's sizes differed by over a quarter at 3 of 36 sites of Pd.", "The gradient at Au is less sure than the known error says. Those of linear gold(I) were 11 to 38% too small, and those of square-planar gold(III) up to 1.9 mm/s off, most of all where the measured one is near zero.", "At Ti and Pd, a coarser mesh of k-points may change the gradient by up to a quarter, or by 0.04 × 10²¹ V/m² where it is small."]}, "run_times": {"this_property": ["Our DFT code, r²SCAN single point with electric field gradients (4 atoms, 15,680 k-points, spin-polarised): 3.5 min on 16 vCPUs (Intel Xeon).", "Our DFT code, r²SCAN single point with electric field gradients on a coarser k-mesh as a check (4 atoms, 6,174 k-points, spin-polarised): 2.0 min on 4 vCPUs (Intel Xeon).", "Our DFT code, r²SCAN single point (4 atoms, 3,072 k-points, spin-polarised): 3.0 min on 4 vCPUs (Intel Xeon).", "Together these used 77 vCPU-minutes."]}}